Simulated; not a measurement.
{"formula": "CaGe2O5", "space_group": "P-1", "property": "point defect", "of": {"defect": "interstitial H"}, "method": {"name": "DD-RSH-CAM supercell at one k-point, with the atoms held where r²SCAN left them after a search in PBEsol, and corrected for its size", "program": "VASP 6.6.1, with our DFT code for the band gap and the permittivities, and pydefect 0.10.1 for the correction", "known_error": "Hydrogen's levels were 0.13 eV from measured ones on average in eight semiconductors, though in wide gaps it came out deep where a shallow state is also seen."}, "notes": ["Charges from +1 to −1 were calculated, in a supercell of 80 atoms whose images lie 9.9 Å apart. There, at one mean-value k-point, away from Γ, VASP relaxed eleven defect structures with PBEsol, and then, with r²SCAN, the best at each charge that the defect held. A relaxation stops, often at its first step in the second functional, once it is predicted to gain under 4 meV more in the first or 8 meV in the second, and that gain is counted. One that runs out of steps may have up to 50 meV left. The size correction (after Kumagai and Oba) uses a static permittivity of 10.7 to 12.1 by axis.", "Only its likeliest places were calculated, so a lower one may have been missed. Only the nearest neighbours are listed, so longer bonds may be left out.", "In our tests on nine oxides of Zn, Cd or main-group metals, DD-RSH-CAM's gap was always wider than the measured one, by 0.7 eV on average. So this gap may be too wide, and levels may lie nearer one edge or both than is given.", "The remaining notes are on the crystal's structure and ground state.", "The gap in r²SCAN is typically 20 to 30% too narrow, by our tests."], "caution": "Some of these results are doubtful; see the notes after them.", "values": {"host_band_gap_eV": 6.35, "stable_charges": [1, -1], "transition_levels": [{"charges": "+1/-1", "above_valence_band_eV": 5.55, "below_conduction_band_eV": 0.8}]}, "structure": {"cell": {"a": 5.424, "b": 5.536, "c": 6.882, "alpha": 105.19, "beta": 101.96, "gamma": 106.73}, "sites": [["Ca", "2i", 0.3387, 0.6807, 0.2308], ["Ge", "1a", 0, 0, 0], ["Ge", "1b", 0, 0, 0.5], ["Ge", "2i", 0.3113, 0.6807, 0.7421], ["O", "2i", 0.068, 0.9299, 0.2459], ["O", "2i", 0.0787, 0.6851, 0.8849], ["O", "2i", 0.2597, 0.3571, 0.5812], ["O", "2i", 0.3, 0.8867, 0.589], ["O", "2i", 0.3777, 0.2346, 0.0656]], "relaxed_in": "r²SCAN", "starting_structure": "a measured one from the Crystallography Open Database"}, "ground_state": {"method": "r²SCAN", "program": "our DFT code", "energy_above_hull_meV_per_atom": 0, "magnetic_order": "none"}, "notes_on_the_results": {"notes": ["VASP then ran DD-RSH-CAM on three of the defect's structures and on the perfect cell, with the atoms held. Those are the states that were stable in r²SCAN or might become so, and the hybrid hasn't tested any other charge. The valence-band top is the perfect cell's highest level, moved by r²SCAN's step from its k-point to the true top, and the gap of 6.4 eV is DD-RSH-CAM's by our DFT code. DD-RSH-CAM's share of exact exchange falls from 100% at short range to 28% at long range, which is the inverse of the crystal's electronic permittivity, and is half way between at 0.3 Å.", "As the Fermi level rises through the gap, the defect's charge goes from +1 to −1. (+1/−1) lies 5.55 eV above the valence-band top and 0.80 eV below the conduction-band bottom. It takes more than one electron at once (negative U), and there the charge 0 lies 0.76 eV higher by a hydrogen-like estimate.", "Counting from the valence-band top, the study from r²SCAN's energies, in HSE06's gap of 4.6 eV, has (+1/−1) at 4.13 eV. That puts (+1/−1) 0.50 eV below HSE06's conduction-band bottom.", "At a charge of +1, it has 1 O at 0.98 Å. At a charge of −1, it has 2 Ge at 1.63 to 1.88 Å.", "Another form of this crystal is 2 meV per atom lower, so this one may be unstable to a distortion that this supercell can't hold."]}, "run_times": {"this_property": ["Our DFT code, r²SCAN DFPT permittivity and Born charges with their ground state (16 atoms, 60 k-points, 60-point k-mesh for the density and further k-points of its own for the field's response): 22 s on 16 vCPUs (AMD EPYC).", "Our DFT code, RPA@r²SCAN dielectric matrix at one q-point with its ground state (16 atoms, 4 k-points, 758 empty bands, 150 eV screening cutoff): 13 s on 16 vCPUs (AMD EPYC).", "Our DFT code, DD-RSH-CAM single point (16 atoms, 36 k-points): 45 s on 16 vCPUs (AMD EPYC).", "Our DFT code, DD-RSH-CAM's screened stand-in single point with band energies (16 atoms, 36 k-points, bands at 1 k-point): 61 s on 16 vCPUs (AMD EPYC).", "Our DFT code, r²SCAN single point (16 atoms, 60 k-points): 7 s on 4 vCPUs (AMD EPYC).", "Our DFT code, HSE06 single point with band energies (16 atoms, 36 k-points, bands at 1 k-point): 27 s on 16 vCPUs (AMD EPYC).", "Our DFT code, r²SCAN single point with band energies (16 atoms, 120 k-points, bands at 4 k-points): 8 s on 16 vCPUs (AMD EPYC).", "Our DFT code, r²SCAN DFPT Γ-point phonons, permittivity and Born charges with their ground state (16 atoms, 60 k-points, 60-point k-mesh for the density and further k-points of its own for the field's response): 38 s on 16 vCPUs (AMD EPYC).", "pydefect, finite-size charge corrections, 17 runs: 2 to 4 s each on 4 vCPUs (AMD EPYC), summing to 45 s.", "Its runs, timed or not, include those on the perfect crystal, and the semilocal search for the defect's structures."]}}